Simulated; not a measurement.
{"formula": "Y3CuGeSe7", "space_group": "P6_3", "property": "band gap under pressure", "method": {"name": "r²SCAN, from cells of slightly less and more volume with the shape and atoms relaxed, at 0 K", "program": "dft", "known_error": "In our tests of r²SCAN on nine mostly stiff crystals without moments, the gap's dE/d ln V was on average 1.0 eV from the measured one and its dE/dP 7 meV per GPa, though a soft crystal's error per GPa can be many times that."}, "notes": ["The remaining notes are on the crystal's structure and ground state.", "r²SCAN puts Cu's and Ag's filled d levels too high, so such a compound's gap is typically 0.6 to 1.1 eV too narrow, and can close."], "structure": {"cell": {"a": 10.267, "c": 6.18}, "sites": [["Y", "6c", 0.1406, 0.3573, 0], ["Cu", "2a", 0, 0, 0.4282], ["Ge", "2b", "1/3", "2/3", 0.5832], ["Se", "2b", "1/3", "2/3", 0.2038], ["Se", "6c", 0.0938, 0.5724, 0.7456], ["Se", "6c", 0.1064, 0.2615, 0.4491]], "relaxed_in": "r²SCAN", "starting_structure": "a calculated one from the Materials Project"}, "values": {"gap_slope_with_pressure_meV_per_GPa": 23.8, "gap_slope_with_log_volume_eV": -1.25, "least_direct_gap_slope_with_log_volume_eV": -1.32, "hydrostatic_bulk_modulus_GPa": 52.4}, "ground_state": {"method": "r²SCAN", "program": "dft", "energy_above_hull_meV_per_atom": 9, "band_gap_eV": 1.48, "magnetic_order": "none"}, "notes_on_the_results": {"notes": ["With 2% less and more volume (steps of 0.02 in ln V), and the shape and atoms relaxed, the pressure changes by +1.11 and −0.99 GPa, which is a bulk modulus of 52.4 GPa. Each 1% of volume changes a by 0.13% and c by 0.74%.", "The r²SCAN gap changes by +22 meV when squeezed and by −28 meV when stretched, so dE/d ln V is −1.25 eV and dE/dP is 23.8 meV per GPa.", "The least direct gap changes by +24 meV when squeezed and by −29 meV when stretched, so its dE/d ln V is −1.32 eV and its dE/dP is 25.1 meV per GPa."]}, "run_times": {"this_property": ["r²SCAN relaxation in a fixed cell, 5 runs (24 atoms, 96 k-points): from 39 s (3 steps) to 77 s (5 steps) on 16 vCPUs (AMD EPYC), summing to 4.4 min.", "r²SCAN single point with band energies, 3 runs (24 atoms, 36 k-points, bands at 34 k-points): 31 to 35 s each on 16 vCPUs (AMD EPYC), summing to 98 s.", "Together these used 96 vCPU-minutes."]}}